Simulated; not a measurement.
{"formula": "Cd3GeSe2F6", "space_group": "C2/m", "property": "spin–orbit splittings at the band edges", "method": {"name": "r²SCAN with spin–orbit coupling", "program": "dft", "known_error": "In our tests on 11 semiconductors with no atom heavier than tellurium, r²SCAN's split-off energies were typically 5% under the measured ones (in Carrier and Wei, arXiv:cond-mat/0403409), while its gaps are usually too narrow, and its spin splittings have had only one test against measurement (Sakano et al., arXiv:1205.3005)."}, "notes": ["The bands, and so the gap, were made self-consistent with spin–orbit coupling, with no atom moved.", "The crystal has an inversion, which with time reversal keeps every level twofold, so no band's spins are split.", "Coordinates of k are in the reciprocal axes of the conventional cell.", "The remaining notes are on the crystal's structure and ground state.", "The gap of a halide in r²SCAN is typically 25 to 35% too narrow, by our tests."], "values": {"r²SCAN_gap_without_the_coupling_eV": 2.47, "r²SCAN_gap_with_the_coupling_eV": 2.46, "valence_top_at": "near k = (1, 0.27, 0)", "conduction_bottom_at": "Γ", "valence_spin_splitting_meV": 0, "valence_spin_splitting_coefficient_α_eV_Å": 0, "conduction_spin_splitting_meV": 0, "conduction_spin_splitting_coefficient_α_eV_Å": 0}, "structure": {"cell": {"a": 12.918, "b": 6.89, "c": 4.635, "beta": 93.38}, "sites": [["Cd", "2a", 0, 0, 0], ["Cd", "4f", 0.25, 0.25, 0.5], ["Ge", "2d", 0, 0.5, 0.5], ["Se", "4i", 0.1935, 0, 0.1223], ["F", "4i", 0.3821, 0, 0.6924], ["F", "8j", 0.057, 0.3099, 0.7275]], "relaxed_in": "r²SCAN", "starting_structure": "a calculated one from the Alexandria database"}, "ground_state": {"method": "r²SCAN", "program": "dft", "energy_above_hull_meV_per_atom": 49, "magnetic_order": "none"}, "notes_on_the_results": {"notes": ["Without the coupling, neither edge is a threefold level that lies clear of the other bands, so no split-off energy is given."]}, "run_times": {"this_property": ["r²SCAN+SOC single point with band energies (12 atoms, 48 k-points, with a search for the band edges over many further k-points): 16 s on 16 vCPUs (Intel Xeon)."]}}